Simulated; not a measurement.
{"formula": "Li3Tb2YS6", "space_group": "C2/m", "property": "band gap", "method": {"name": "HSE06, without phonons or spin–orbit coupling", "program": "our DFT code", "known_error": "In our tests on six semiconductors with 4f electrons in the core, HSE06's gap was narrower than the measured one, mostly an edge of absorption, by 0.35 eV on average and by up to 0.6."}, "notes": ["HSE06's band edges were sought on its k-mesh, at points where the ground state's bands lie at or near their edges, and where its own levels pointed to a narrower gap. So a place that symmetry doesn't fix is usually taken from those bands, and is only rough.", "Real 4f levels can lie within the gap, and absorb light below it.", "Coordinates of k are in the reciprocal axes of the conventional cell.", "The remaining notes are on the crystal's structure and ground state.", "Tb is calculated as trivalent, with its 4f electrons held in the core, so their moment and levels are left out. Its PAW file is pslibrary's, regenerated with an added f projector that was set by agreement with VASP."], "structure": {"cell": {"a": 6.789, "b": 11.759, "c": 6.578, "beta": 110.12}, "sites": [["Li", "2a", 0, 0, 0], ["Li", "4g", 0, 0.3339, 0], ["Tb", "4h", 0, 0.1667, 0.5], ["Y", "2d", 0, 0.5, 0.5], ["S", "4i", 0.251, 0, 0.7501], ["S", "8j", 0.2504, 0.1662, 0.2497]], "relaxed_in": "r²SCAN", "starting_structure": "a calculated one from the Alexandria database"}, "values": {"band_gap_eV": 2.83, "gap_type": "indirect", "valence_top_at": "near k = (0, 0.25, 0)", "conduction_bottom_at": "zone-boundary point k = (0.5, 0.5, −0.5)", "least_direct_gap_eV": 3.34, "least_direct_gap_at": "zone-boundary point k = (0.5, 0.5, −0.5)"}, "ground_state": {"method": "r²SCAN", "program": "our DFT code", "energy_above_hull_meV_per_atom": 0, "band_gap_eV": 2.31, "magnetic_order_without_4f_moments": "none"}, "run_times": {"this_property": ["Our DFT code, HSE06 single point with band energies (12 atoms, 36 k-points, bands at 4 k-points): 1.9 min on 16 vCPUs (Intel Xeon)."]}}